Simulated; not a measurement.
{"formula": "Hf7ZrO16", "space_group": "P-1", "property": "point defect", "of": {"defect": "Zr on Hf's site", "site": ["Hf", "2i", 0.3331, 0.091, 0.9659]}, "method": {"name": "DD-RSH-CAM supercell at one k-point, with the atoms held where r²SCAN left them after a search in PBEsol, and corrected for its size", "program": "VASP 6.6.1, with our DFT code for the band gap and the permittivities, and pydefect 0.10.1 for the correction", "known_error": "This sort of defect wasn't checked systematically, but donors' levels deeper than 0.1 eV were 0.4 eV from measured ones on average, and anion vacancies' 0.2 eV."}, "notes": ["Where Zr has a partly filled d or f shell, its levels are less sure, since its structures and spins come from semilocal functionals, and a hybrid too can misplace such a shell.", "An electron that might trap itself beside it wasn't sought. This Zr has no valence electron left to give once the defect's charge is 0, so at +2 the further holes are on the host's atoms. Only the nearest neighbours are listed, so longer bonds may be left out.", "The remaining notes are on the crystal's structure and ground state.", "The gap in r²SCAN is typically 20 to 30% too narrow, by our tests."], "caution": "Some of these results are doubtful; see the notes after them.", "structure": {"cell": {"a": 8.501, "b": 8.502, "c": 9.49, "alpha": 110.88, "beta": 108.04, "gamma": 104.81}, "sites": [["Hf", "2i", 0.1248, 0.1172, 0.284], ["Hf", "2i", 0.1249, 0.6171, 0.784], ["Hf", "2i", 0.1667, 0.4087, 0.0337], ["Hf", "2i", 0.166, 0.9085, 0.5341], ["Hf", "2i", 0.3331, 0.091, 0.9659], ["Hf", "2i", 0.3327, 0.59, 0.4655], ["Hf", "2i", 0.375, 0.3833, 0.7161], ["Zr", "2i", 0.3758, 0.8832, 0.2169], ["O", "2i", 0.0886, 0.1317, 0.887], ["O", "2i", 0.0887, 0.6315, 0.387], ["O", "2i", 0.1094, 0.6458, 0.0139], ["O", "2i", 0.1103, 0.1475, 0.5154], ["O", "2i", 0.1317, 0.345, 0.2349], ["O", "2i", 0.1318, 0.8452, 0.7348], ["O", "2i", 0.2442, 0.9525, 0.3635], ["O", "2i", 0.2447, 0.4518, 0.8629], ["O", "2i", 0.2551, 0.0494, 0.1371], ["O", "2i", 0.2552, 0.5479, 0.637], ["O", "2i", 0.3667, 0.1546, 0.7648], ["O", "2i", 0.3678, 0.6529, 0.2649], ["O", "2i", 0.3896, 0.3528, 0.4847], ["O", "2i", 0.3895, 0.8528, 0.9837], ["O", "2i", 0.4098, 0.8668, 0.612], ["O", "2i", 0.4113, 0.368, 0.1122]], "relaxed_in": "r²SCAN", "starting_structure": "an ordered model of a disordered alloy, made by putting other elements into a structure from the Materials Project or the Crystallography Open Database and relaxing it with the learned potential PET-OMat"}, "values": {"host_band_gap_eV": 6.7, "stable_charges": null, "transition_levels": [{"charges": "+2/+1", "above_valence_band_eV": null, "below_conduction_band_eV": null}, {"charges": "+1/0", "above_valence_band_eV": null, "below_conduction_band_eV": null}]}, "ground_state": {"method": "r²SCAN", "program": "our DFT code", "energy_above_hull_meV_per_atom": 0, "magnetic_order": "none"}, "notes_on_the_results": {"notes": ["Charges from +2 to −2 were calculated, in a supercell of 96 atoms whose images lie 10.2 Å apart. There, at one mean-value k-point, away from Γ, VASP relaxed 18 defect structures with PBEsol, and then, with r²SCAN, the best at each charge that the defect held. A relaxation stops, often at its first step in the second functional, once it is predicted to gain under 4 meV more in the first or 8 meV in the second, and that gain is counted. One that runs out of steps may have up to 50 meV left. The size correction (after Kumagai and Oba) uses a static permittivity of 15 to 20 by axis. Of three sites it is on the one that is lowest at a charge of 0, by 0.00 and 0.00 eV in PBEsol. Its other charges were started only there, and on another site its levels may differ. Of the seven sites that Hf has, only three were calculated.", "VASP then ran DD-RSH-CAM on three of the defect's structures and on the perfect cell, with the atoms held. Those are the states that were stable in r²SCAN or might become so, with any other spin that lay lowest in PBEsol but that neither of the two could hold, and the hybrid hasn't tested any other charge. The valence-band top is the perfect cell's highest level, moved by r²SCAN's step from its k-point to the true top, and the gap of 6.7 eV is DD-RSH-CAM's by our DFT code. These values leave out spin–orbit coupling, which hardly changes the ground state's gap. DD-RSH-CAM's share of exact exchange falls from 100% at short range to 22% at long range, which is the inverse of the crystal's electronic permittivity, and is half way between at 0.3 Å. Where a band edge is made of d levels whose shell isn't full, DD-RSH-CAM's gap can be far too wide: by 1 to 3 eV in the monoxides from MnO to NiO (Liu et al., 2020, J. Phys.: Condens. Matter 32, 015502). In our tests it is 0.7 eV too wide in TiO₂, whose shell is empty, and in LiCoO₂, whose cobalt has no moment, it is 6.5 eV where HSE06 gives 4.2.", "The study in r²SCAN has these doubts. A hole traps itself beside it by 0.38 eV, and in the perfect crystal by 0.40 eV, so the defect hardly binds it, and the energy and levels at a charge of +1 aren't counted. The hybrid ran only on its structures, so a level beside a charge of +1 isn't settled here either.", "As the Fermi level rises through the gap, the defect's charge seems to go from +2 to +1, then 0. (+2/+1) isn't settled, and came out 0.90 eV above the valence-band top and 5.80 eV below the conduction-band bottom. (+1/0) isn't settled, and came out 0.97 eV above the valence-band top and 5.73 eV below the conduction-band bottom. No negative state was found to be stable in the gap.", "Counting from the valence-band top, the study from r²SCAN's energies, in HSE06's gap of 5.6 eV, has (+1/0) at 0.38 eV. That puts (+1/0) 5.20 eV below HSE06's conduction-band bottom. That study's energy at a charge of +1 isn't plain r²SCAN's, whose self-interaction tends to spread a carrier. The trapped hole's energy is taken from its orbital, as calculated in the same structure without that carrier. Not all of that study's levels are settled.", "At a charge of 0, it has 7 O at 2.05 to 2.27 Å, where Hf had 7 O at 2.04 to 2.25 Å. At a charge of +1, with one unpaired electron and 70% of the atoms' spin on one O, it has 7 O at 2.05 to 2.26 Å, where Hf had 7 O at 2.04 to 2.25 Å. At a charge of +2, it has 7 O at 2.08 to 2.18 Å, where Hf had 7 O at 2.04 to 2.25 Å, and 2 O atoms have moved 0.7 Å off their sites, and two O have formed a bond of 1.51 Å.", "At a charge of +2, DD-RSH-CAM leaves a force of 1.3 eV/Å, net of any in the perfect cell, on an atom, so that state might gain up to some tenths of an eV by relaxing. With self-interaction taken out, the study in r²SCAN traps a hole 0.38 eV from the valence-band top, at a charge of +1. Methods can differ by half an eV or more on such a carrier, even on one structure."]}, "run_times": {"this_property": ["Our DFT code, r²SCAN DFPT permittivity and Born charges with their ground state (48 atoms, 3×3×3 k-mesh, further k-points of its own for the field's response): 84 s on 16 vCPUs (AMD EPYC).", "Our DFT code, RPA@r²SCAN dielectric matrix at one q-point with its ground state (48 atoms, 1 k-point, 2,316 empty bands, 100 eV screening cutoff): 1.8 min on 16 vCPUs (AMD EPYC).", "Our DFT code, DD-RSH-CAM single point (48 atoms, 12 k-points): 12 min on 16 vCPUs (AMD EPYC).", "Our DFT code, DD-RSH-CAM's screened stand-in single point with band energies (48 atoms, 12 k-points, bands at 3 k-points): 7.9 min on 32 vCPUs (AMD EPYC).", "Our DFT code, r²SCAN single point (48 atoms, 3×3×3 k-mesh): 46 s on 4 vCPUs (Intel Xeon 6975P-C).", "Our DFT code, HSE06 single point with band energies (48 atoms, 12 k-points, bands at 3 k-points): 4.9 min on 32 vCPUs (AMD EPYC).", "Our DFT code, r²SCAN single point with band energies (48 atoms, 36 k-points, bands at 4 k-points): 65 s on 4 vCPUs (Intel Xeon 6975P-C).", "Our DFT code, r²SCAN DFPT Γ-point phonons, permittivity and Born charges with their ground state (48 atoms, 3×3×3 k-mesh, further k-points of its own for the field's response): 13 s on one H100 GPU.", "pydefect, finite-size charge corrections, 22 runs: 2 to 4 s each on 4 vCPUs, summing to 57 s.", "Its runs, timed or not, include those on the perfect crystal, and the semilocal search for the defect's structures."]}}